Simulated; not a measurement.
{"film": "amorphous InGaZnO₄ of low density (4.75 g/cm³)", "defect": "an added water molecule", "series": "Water molecules in amorphous InGaZnO₄ of low density (4.75 g/cm³), from site to site", "method": "Plane-wave PAW DFT in our DFT code, at the one k-point (¼, ¼, ¼) and at the film's own fixed lattice. r²SCAN found the structures, with the middle of a smooth cutoff at 330 eV in the searches and then at 540 eV. HSE06, DD-PBE0 and HISS are single points at those structures, at 510 eV. DD-PBE0 has 1/ε∞ = 0.337 of exact exchange, by the film's calculated ε∞, and HISS is a double range-separated hybrid. An even number of electrons was relaxed without spin, and then tested for a lower magnetic state in r²SCAN, but not in the hybrids. \"HSE06, relaxed\" is no single point, but has each structure converged again in HSE06. At each charge DFT relaxed starting structures about the site. Where a first round of those gave a form of the wanted sort, with an even number of electrons, a learned potential proposed more. The lowest form of that sort was taken, which needn't be the lowest in the cell. Where hops were searched, it then settled, step by step, into any lower minimum that it reaches with its charge kept, either over less than 0.2 eV or, if that minimum is no hop away, by a way no higher than its lowest hop. The film wasn't annealed about it. Only the neutral molecule was searched, whole or split into two hydroxyls. For those, each H in turn was also tried on every O within 6 Å of the chosen one, so they needn't be neighbours. The first starts lay within about 3.5 Å of the chosen O, and were followed wherever they relaxed to. No dispersion correction was added, which would lower a molecule's energy in the film. Its turning and rattling are treated as harmonic vibrations, which is crude in a wide void. A formation energy counts from the free molecule at rest. The edges are from a 2×2×2 mesh through Γ. Electrons that spread over more than a quarter of the atoms are the band's, and give no value. Atoms' charges and spins, lengths and harmonic wavenumbers are r²SCAN's, the last with all but the defect's own atoms held. A free energy adds the ideal gases, those atoms' modes and an O₂'s spin states, less the chosen O's three modes for each O of the film that those atoms include or replace, and no other change in the film's vibrations or edges. To see whether the glass itself had relaxed, each of r²SCAN's forms was undone and relaxed, which can miss a gain. A form one hop away wasn't, and may include one. It's the end of a hop that was recorded, and others may end lower. In, Ga and Zn count as bonded to O, F or N within 2.65, 2.35 and 2.5 Å, and to Cl within 0.35 more. Two anions are bonded within 2.1 Å, or 2.3 with Cl. A metal's count of O leaves out an added O₂. Its bond to O is broken or made if it passes that length by 0.15 Å on both sides. Coordinates are in Å from the middle of the defect's anions, or from the O that has most of a lone hole, as are a form's distances to the chosen site and to other forms. The film's change leaves out any atom that is added or taken out, with its bonds.", "film's_making": "The film is modelled by 8 cubic, periodic and stoichiometric cells of 168 atoms, with no surface and no hydrogen of their own. A learned potential cooled each from a melt, at 10 K/ps from 1,900 to 700 K, in a swollen box that it then released, which left it less dense, with wider voids. r²SCAN relaxed the cells to zero pressure, though a cube keeps a shear stress of about 1 GPa, and aged them: it put a vacancy (neutral, and +2) or a proton at each O, or a hydride beside each metal atom, relaxed, undid that and relaxed again, and kept any form that was over 0.04 eV lower with no O–O or metal–metal bond. A wider search can still find lower ones. A sputtered or ALD film isn't made so, and its structure may differ.", "known_errors": "At 30 sites of ten such defects in three compositions, r²SCAN's search was repeated with up to twice the starts and other random shakes. Of their 55 forms, 51 kept their energy within 0.05 eV. The other four differed by 0.3 to 0.5 eV (20 to 35% of r²SCAN's mean gap), two each way, so a search can miss a lower form. In cells four times as large, relaxed again in r²SCAN at the lower cutoff and with no new search, 55 formation energies moved by 0.13 eV, and 39 levels by 0.12 (root mean squares; both about 9% of that gap). Those of charged added O, of two holes and of two trapped electrons moved by up to 0.5. At the same structures, 16 r²SCAN levels differed in VASP by 0.04 eV, and 47 formation energies by 0.08 (root mean squares; 3 and 6% of that gap).", "lab_check": "No energy or level of this defect in an amorphous film was compared with a measurement, so those and their trends with composition are unchecked. In crystals, the enthalpies of making Zn(OH)₂, GaOOH and In(OH)₃ from their metals' oxides and water vapour were compared with measured ones, at 298 K and with r²SCAN's harmonic modes. HSE06's were 20% off (0.14 eV for each H₂O; a root mean square), within our bar of 0.2 eV, DD-PBE0's 19%, HISS's 18% and r²SCAN's 6%. HSE06's changes between metals were off by 97% of the measured changes (0.2 eV), which misses our bar of 50%, mostly as it binds GaOOH's water too weakly. The other hybrids' were about as far off, and r²SCAN's by 25%.", "cell": {"atoms": "In24 Ga24 Zn24 O96", "side_Å": 13.65, "film's_density_g/cm³": 4.75}, "site": "cell 3, site 98, an O that was chosen beside its cell's widest void", "cell's_gap_eV": {"r²SCAN": 1.5, "HSE06": 2.6, "DD-PBE0": 4.14, "HISS": 3.46, "HSE06, relaxed": 2.64}, "charges": [{"charge": "0", "starting_structures": "157", "it_is": "two hydroxyls", "its_anions": [{"atom": "O", "its_metals_(and_how_many_O_each_has)": "In at 2.08 Å (5 O), In at 2.10 Å (6 O)", "Bader_charge_e": -1.28}, {"atom": "O", "its_metals_(and_how_many_O_each_has)": "In at 2.03 Å (4 O)", "Bader_charge_e": -1.23}], "hydrogen": [{"nearest_O_Å": 1.002, "next_O_Å": 1.6, "between_those_O_Å": 2.61, "nearest_O's_metals": "In at 2.08 Å (5 O), In at 2.10 Å (6 O)", "other_H_Å": 2.184, "Bader_charge_e": 0.65}, {"nearest_O_Å": 0.962, "next_O_Å": 2.82, "between_those_O_Å": 3.59, "nearest_O's_metals": "In at 2.03 Å (4 O)", "other_H_Å": 2.184, "Bader_charge_e": 0.58}], "from_the_chosen_site_Å": 3.91, "film's_change": {"furthest_move": "In by 1.55 Å", "move_over_0.5_Å": "1 In, 4 O and 1 Zn", "bonds_broken": "2 In–O and 2 Zn–O", "bonds_made": "2 In–O and 1 Zn–O"}, "atoms_within_3.5_Å_xyz": "H 0.10 0.26 -0.12; O 0.45 1.02 -0.67; O -0.45 -1.02 0.67; H 0.13 -1.79 0.62; In 0.73 0.43 -2.65; In -1.30 -0.54 2.45; O 1.02 -1.59 -2.21; In -0.42 2.92 -0.92; O -2.86 0.58 1.62; O -2.43 2.11 -1.24", "its_own_atoms'_wavenumbers_cm⁻¹": [3819, 2974, 1178, 938, 748, 511, 484, 465, 347, 216, 155, 102], "formation_energy_eV": {"r²SCAN": -1.61, "HSE06": -1.64, "DD-PBE0": -1.71, "HISS": -1.85, "HSE06, relaxed": -1.65}, "to_add_for_a_free_energy_eV": {"against": "0.01 bar of H₂O"}, "lowest_form_of_the_other_sort": {"it_is": "a whole molecule", "its_anions": [{"atom": "O", "its_metals_(and_how_many_O_each_has)": "In at 2.16 Å (4 O)", "Bader_charge_e": -1.27}], "hydrogen": [{"nearest_O_Å": 1.044, "next_O_Å": 1.48, "between_those_O_Å": 2.53, "nearest_O's_metals": "In at 2.16 Å (4 O)", "other_H_Å": 1.634, "Bader_charge_e": 0.66}, {"nearest_O_Å": 0.965, "next_O_Å": 2.7, "between_those_O_Å": 3.31, "nearest_O's_metals": "In at 2.16 Å (4 O)", "other_H_Å": 1.634, "Bader_charge_e": 0.63}], "from_the_chosen_site_Å": 3.45, "film's_change": {"furthest_move": "In by 1.27 Å", "move_over_0.5_Å": "1 In and 1 Zn", "bonds_broken": "1 In–O and 1 Zn–O", "bonds_made": "1 Zn–O"}, "atoms_within_3.5_Å_xyz": "O 0.00 0.00 0.00; H 0.40 -0.79 -0.39; H -0.14 0.71 -0.75; In -1.12 0.27 1.83; O -0.29 1.72 -1.83; O -2.53 1.43 0.88; O -0.04 1.66 2.86; O 1.40 -0.78 -2.90; O -3.00 -0.13 -1.72", "its_own_atoms'_wavenumbers_cm⁻¹": [3766, 2268, 1642, 1018, 745, 407, 342, 201, 92], "formation_energy_eV": {"r²SCAN": -1.22, "HSE06": -1.14, "DD-PBE0": -1.16, "HISS": -1.22, "HSE06, relaxed": -1.14}, "to_add_for_a_free_energy_eV": {"against": "0.01 bar of H₂O"}}}], "two_hydroxyls_over_the_whole_molecule_eV": {"r²SCAN": -0.39, "HSE06": -0.5, "DD-PBE0": -0.55, "HISS": -0.63, "HSE06, relaxed": -0.51}, "note_on_the_runs": "A run of rough relaxations has up to four, with the time of all and the steps of the longest.", "run_times": ["rough r²SCAN relaxations of a search, in our DFT code, 43 runs (168 to 171 atoms): 142 to 5,331 s each on 4 vCPUs (AMD EPYC, Intel Xeon).", "relaxations with a learned potential, and not DFT (171 atoms): 7 s on one shared H100.", "r²SCAN relaxation and single point, in our DFT code, 3 runs (168 to 171 atoms): 251 to 1,184 s each on 8 vCPUs (AMD EPYC, Intel Xeon).", "single points in HSE06, DD-PBE0, HISS, with the search for lower states, in our DFT code, 2 runs (171 atoms): 54 to 63 s each on one H100.", "HSE06 relaxation and single point, in our DFT code, 2 runs (171 atoms): 29 to 35 s each on one H100.", "r²SCAN force constants by finite differences, in our DFT code, 3 runs (168 to 171 atoms): 277 to 1,726 s each on 8 vCPUs (AMD EPYC, Intel Xeon).", "the molecule H₂O in each method, with its modes, in our DFT code (3 atoms): 276 s on 8 vCPUs (Intel Xeon).", "rough r²SCAN relaxations of a search, in our DFT code (168 atoms): 65 s on 8 vCPUs (AMD EPYC).", "single points in HSE06, DD-PBE0, HISS, with the search for lower states, in our DFT code (168 atoms): 40 s on one H200.", "HSE06 relaxation and single point, in our DFT code (168 atoms): 25 s on one H200.", "single points in r²SCAN, HSE06, DD-PBE0, HISS, with the search for lower states, in our DFT code (168 atoms): 146 s on one H200.", "single points in HSE06, with the search for lower states, in our DFT code (168 atoms): 39 s on one H200."]}